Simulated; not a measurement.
{"fragment": "(CH3)3CNH2", "formula": "C4H11N", "covered_by": "NH*, 12 in the cell, or 10.7 a nm²", "face": "Mo(110)", "about": "Part of a network of reactions for the thermal atomic layer deposition of Mo on itself. The slab was cut from the crystal at rev-vdW-DF2's lattice (a = 3.149 Å), and is 6.7 Å thick, with its lowest 50% of atoms held. In rev-vdW-DF2's tests of this slab with Cl, CO and an adatom, a finer k-mesh than the energies' moved an energy of adsorption by up to 0.03 eV (1.5%), a wider cell (where the site was the same) by 0.02 eV (0.8%), and more held layers by 0.02 eV (0.9%), where the percentages are of those energies' mean size. ", "method": "Plane-wave PAW DFT in our DFT code. rev-vdW-DF2 made the structures and vibrations, from starts that learned potentials proposed, and r²SCAN+rVV10, optB88-vdW and RPBE are single points on those structures. optB88-vdW is close kin to rev-vdW-DF2, so their agreement shows little. RPBE has no dispersion, so it binds large fragments too weakly, to the slab and to each other. A star marks what is adsorbed. Energies are electronic, with no zero-point energy unless they say so. PET-MAD ran with D3 dispersion. The slab is Mo64, with its lowest 32 atoms held, in a cell of 1.12 nm² by 27.5 Å, with a dipole correction. Its k-mesh is 2×2 shifted for structures and 3×3 for energies, which are extrapolated from a Gaussian smearing of 0.2 eV. Each energy had a search for lower electronic states. rev-vdW-DF2's also tested for a magnet, and the other methods have spin only where it found one. In a bond or a structure the slab's atoms are marked (s) and the layer's (l), and z is from the slab's highest atom under the layer alone. Atoms count as bonded within 1.22 times the sum of their covalent radii plus 0.1 Å, and hollows of different stacking aren't told apart. Wavenumbers are with the slab held still, so by the reduced mass the stretch of a bond to one of its atoms is too low, by up to about half where that atom is much the lighter. The layer is held still too, so the stretch of a heavy atom's bond to one of its light atoms can be several times too low. The layer's copies are spectators, and whatever the equation names is added to them. Every structure has that same count, which stay whole on the slab but are arranged anew, and its energy is taken against the layer alone, as its own search arranged it, which needn't be the lowest way. What is added can squeeze the spectators into the rest of a small cell, which can cost more than on a wide face at this coverage. Only a metal atom that is added, bare or in a complex, may bond to spectators, and not if one of its ligands is their like. Any other bond to one counts as another species, and so as another step. Whether such a layer would form, or last at a process's temperature, isn't tested here.", "the_layer_alone_in_rev-vdW-DF2": {"copies_by_their_bonds": {"N to 3 Mo": 8, "N to 4 Mo": 4}}, "known_errors": ["Against 9 binding energies of H, O and small molecules on Ru, Rh and Ir, derived from measurements, the mean absolute error was 0.33 eV (29% of the mean size) in rev-vdW-DF2, 0.49 (43%) in r²SCAN+rVV10, 0.33 (29%) in optB88-vdW and 0.29 (25%) in RPBE. In rev-vdW-DF2, all of them were too strong. RPBE's error is mostly that of NH₃ and two alkanes, which it binds too weakly or not at all. In rev-vdW-DF2, 7 differences between them of over 0.2 eV (0.61 on average) were 25% off, and 100% had the right sign. So rev-vdW-DF2 missed our pass mark (0.2 eV and 25%, with differences under 50% off and 85% right in sign). Trends between faces are barely tested. No measured case had a halogen, a precursor or a large ligand, or was on Mo or a compound.", "That check is of clean faces. Among spectators only two values were checked, water's binding among O on Ru and CO's barrier to burning among O on Rh (with 0.44 of a layer, against the measured 0.5), and the mean absolute error was 0.18 eV (20% of the mean size) in rev-vdW-DF2, 0.33 (37%) in r²SCAN+rVV10, 0.18 (21%) in optB88-vdW and 0.27 (30%) in RPBE. These are too few for a pass.", "A lower arrangement may exist. A fragment that is no step's reactant has seldom had such a start.", "Of 161 random states and tops on covered faces, a search twice as long from another seed found one lower by over 0.1 eV for 29 (18%), by 1.12 eV at most, and only a higher one for 25. It found one for 1 of the 2 that had none.", "In 14 random cases with no spin in the narrower cells, VASP's r²SCAN+rVV10 gave the saddles' heights over their two ends within 0.008 eV of this program's on average (1.0% of their mean size), and 0.04 eV at worst."], "search": "The learned potential PET-MAD relaxed 72 starts, and then 32 changes to the lowest. Another learned potential relaxed the lowest again. DFT relaxed 5 of the proposed structures.", "reaction": "(CH3)3CNH2(g) → (CH3)3CNH2*", "its_energy_eV": {"covered": {"rev-vdW-DF2": -0.62, "r²SCAN+rVV10": -0.76, "optB88-vdW": -0.75, "RPBE": 0.45, "range": "1.21 eV, 188% of their mean size (0.14 eV without RPBE)", "signs": "differ, but only by RPBE's"}, "clean": {"rev-vdW-DF2": -1.34, "r²SCAN+rVV10": -1.49, "optB88-vdW": -1.4, "RPBE": -0.36}}, "rise_from_the_clean_face_eV": {"rev-vdW-DF2": 0.72, "r²SCAN+rVV10": 0.73, "optB88-vdW": 0.65, "RPBE": 0.81, "range": "0.16 eV, 22% of their mean size (0.08 eV without RPBE)", "signs": "agree"}, "in_rev-vdW-DF2": {"bonded": "N to 1 Mo", "bonded_on_the_clean_face": "N to 1 Mo", "bonds_to_the_slab_Å": {"N14–Mo(s)": [2.48]}, "own_bonds_Å": {"C1–C5": 1.53, "C5–C6": 1.54, "C5–C10": 1.53, "C5–N14": 1.5}, "bader_charge_e": 0.02, "bader_charges_e": {"C1": 0.02, "C5": 0.34, "C6": 0.02, "C10": 0.02, "N14": -1.01}, "work_function_eV": {"the_layer_alone": 2.9, "with_it": 2.5}, "wavenumbers_cm-1": "57 64 88 107 145 171 203 260 286 340 356 404 425 494 557 727 866 900 910 928 988 994 1063 1112 1185 1230 1307 1346 1353 1378 1417 1421 1430 1440 1453 1459 1567 2924 2930 2938 2991 2993 2997 3003 3012 3016 3260 3335", "to_the_nearest_spectators_Å": ["H12–H(l) 1.91", "H15–N(l) 2.04", "H2–H(l) 2.41"], "structure_Å": "C1 0.00 0.00 3.77; H2 -0.93 -0.53 3.52; H3 0.33 -0.35 4.76; H4 0.75 -0.30 3.02; C5 -0.23 1.51 3.79; C6 -1.32 1.85 4.82; H7 -1.53 2.93 4.83; H8 -2.26 1.32 4.57; H9 -1.02 1.54 5.83; C10 1.05 2.27 4.17; H11 1.40 1.95 5.16; H12 1.87 2.10 3.45; H13 0.86 3.36 4.21; N14 -0.70 1.94 2.44; H15 -1.58 1.45 2.25; H16 -0.96 2.94 2.47; Mo(s) 0.14 1.89 0.10; H(l) 2.02 0.87 2.00; N(l) -2.99 0.40 1.21; H(l) -2.16 -2.17 2.25"}, "run_times": ["a search for a fragment's layers with the learned potential PET-MAD (100 atoms): 1,037 s on 16 vCPUs (AMD EPYC).", "anneals by molecular dynamics, and relaxations with a learned potential, and not DFT (88 atoms): 86 s on one shared H100.", "relaxations with a learned potential, and not DFT, 2 runs (88 to 104 atoms): 1 s each on one shared H100.", "rev-vdW-DF2 relaxation of a slab in our DFT code, 10 runs (88 to 104 atoms): 40 to 961 s each on 16 vCPUs (AMD EPYC, Intel Xeon).", "rev-vdW-DF2 single point on a slab in our DFT code, with a search for lower electronic states, 5 runs (88 to 104 atoms): 24 to 1,229 s each on 16 vCPUs (AMD EPYC, Intel Xeon).", "a search for a fragment's poses with the learned potential PET-MAD (80 atoms): 191 s on 16 vCPUs (AMD EPYC).", "a search for a fragment's poses among spectators with the learned potential PET-MAD (104 atoms): 258 s on 16 vCPUs (AMD EPYC).", "r²SCAN+rVV10 single point on a slab in our DFT code, with a search for lower electronic states, 2 runs (88 to 104 atoms): 205 to 209 s each on 16 vCPUs (AMD EPYC).", "optB88-vdW single point on a slab in our DFT code, with a search for lower electronic states, 2 runs (88 to 104 atoms): 51 to 131 s each on 16 vCPUs (AMD EPYC, Intel Xeon).", "RPBE single point on a slab in our DFT code, with a search for lower electronic states, 2 runs (88 to 104 atoms): 45 to 84 s each on 16 vCPUs (AMD EPYC).", "rev-vdW-DF2 force constants of an adsorbate by finite differences in our DFT code, 3 runs (104 atoms): 638 to 2,213 s each on 16 vCPUs (AMD EPYC, Intel Xeon)."]}